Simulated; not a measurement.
{"formula": "KZnAs", "space_group": "P-6m2", "property": "spin–orbit splittings at the band edges", "method": {"name": "r²SCAN with spin–orbit coupling", "program": "dft", "known_error": "In our tests on 11 semiconductors with no atom heavier than tellurium, r²SCAN's split-off energies were typically 5% under the measured ones (in Carrier and Wei, arXiv:cond-mat/0403409), while its gaps are usually too narrow, and its spin splittings have had only one test against measurement (Sakano et al., arXiv:1205.3005)."}, "notes": ["The bands, and so the gap, were made self-consistent with spin–orbit coupling, with no atom moved.", "The remaining notes are on the crystal's structure and ground state.", "A real form can lie above another if it is made at high pressure or temperature. DFT can also misrank two forms, as r²SCAN puts rutile above anatase, and hcp Co above bcc."], "caution": "The crystal's structure or ground state is in some doubt; see the notes after the results.", "structure": {"cell": {"a": 4.185, "c": 5.116}, "sites": [["K", "1a", 0, 0, 0], ["Zn", "1d", "1/3", "2/3", 0.5], ["As", "1f", "2/3", "1/3", 0.5]], "relaxed_in": "r²SCAN+rVV10", "starting_structure": "a calculated one from the Materials Project"}, "values": {"r²SCAN_gap_without_the_coupling_eV": 0.79, "r²SCAN_gap_with_the_coupling_eV": 0.7, "valence_top_at": "A", "conduction_bottom_at": "Γ", "valence_spin_splitting_meV": 0, "valence_spin_splitting_coefficient_α_eV_Å": "under 0.05", "conduction_spin_splitting_meV": 0, "conduction_spin_splitting_coefficient_α_eV_Å": "under 0.05"}, "ground_state": {"method": "r²SCAN+rVV10", "program": "dft", "energy_above_hull_meV_per_atom": 10, "magnetic_order": "none"}, "notes_on_the_results": {"notes": ["Without the coupling, neither edge is a threefold level that lies clear of the other bands, so no split-off energy is given.", "Spins at the valence edge: the band's two branches lie within 1 meV of each other. Near A they have no splitting that is linear in k, or one with a coefficient under 0.05 eV Å.", "Spins at the conduction edge: the band's two branches lie within 1 meV of each other. Near Γ they have no splitting that is linear in k, or one with a coefficient under 0.05 eV Å.", "The remaining notes are on the crystal's structure and ground state.", "The crystal lies 10 meV per atom above another structure of this formula, a measured one (COD 7221178) in space group P6_3/mmc.", "At its size, the gap in r²SCAN+rVV10 is typically 20 to 40% too narrow, by our tests, and can be under half the real one."]}, "run_times": {"this_property": ["r²SCAN single point, 2 runs (3 atoms): 5 s (180 k-points) and 7 s (648 k-points) on 4 vCPUs (AMD EPYC).", "r²SCAN single point with band energies, 2 runs (3 atoms, 384 k-points): 6 s (bands at 12 k-points) and 8 s (bands at 150 k-points) on 4 vCPUs (AMD EPYC).", "r²SCAN+SOC single point with band energies (3 atoms, 294 k-points, with a search for the band edges over many further k-points): 17 s on 4 vCPUs (AMD EPYC).", "Together these used 2.9 vCPU-minutes."]}}